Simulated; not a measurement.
{"formula": "CaSeO3", "space_group": "P2_1/c", "property": "dielectric response", "method": {"name": "r²SCAN perturbation theory, at 0 K", "program": "dft", "known_error": "In our tests against measurements, in r²SCAN, electronic permittivities of main-group and closed-shell compounds were typically 4% too high (65 crystals), and static ones under 20 were 4% off (85, mostly measured at room temperature)."}, "notes": ["The indices and the reflectance, at normal incidence, hold well below the gap and above the vibrations, and the polarisability is by Clausius and Mossotti's relation. A single permittivity is a mean over directions, and the single index and the reflectance follow from the mean electronic permittivity. The principal indices are listed lowest first, and the birefringence is their spread.", "Tensors have x along a and y in the plane of a and b, and a Born tensor is that of the atom at its site's listed position, with a row for each direction of the field. An element's sites are numbered in the structure's order.", "The listed frequencies are harmonic, at Γ and transverse, with each degenerate set given once. Stability away from Γ wasn't calculated.", "The remaining notes are on the crystal's structure and ground state.", "The gap in r²SCAN is typically 20 to 30% too narrow, by our tests."], "caution": "The crystal's structure or ground state is in some doubt; see the notes after the results.", "structure": {"cell": {"a": 6.399, "b": 6.795, "c": 8.186, "beta": 127.24}, "sites": [["Ca", "4e", 0.1501, 0.1283, 0.3755], ["Se", "4e", 0.3549, 0.6625, 0.5978], ["O", "4e", 0.086, 0.6853, 0.981], ["O", "4e", 0.2109, 0.028, 0.9309], ["O", "4e", 0.397, 0.5841, 0.813]], "relaxed_in": "r²SCAN", "starting_structure": "a calculated one from the Materials Project"}, "values": {"static_permittivity": 8.75, "electronic_permittivity": 3.28, "ionic_permittivity": 5.47, "refractive_index": 1.81, "principal_refractive_indices": [1.738, 1.824, 1.868], "birefringence": 0.13, "reflectance_below_the_gap": 0.083, "electronic_polarisability_Å3_per_formula_unit": 7.3, "static_permittivity_tensor": [[8.19, 0, -0.81], [0, 8.53, 0], [-0.81, 0, 9.52]], "electronic_permittivity_tensor": [[3.04, 0, -0.09], [0, 3.33, 0], [-0.09, 0, 3.47]], "born_charges_e": [{"site": "Ca", "mean": 2.58, "tensor": [[2.42, -0.2, 0.04], [-0.14, 2.68, 0.07], [0.05, 0.28, 2.63]]}, {"site": "Se", "mean": 2.64, "tensor": [[2.0, -0.35, -0.35], [-0.35, 2.73, -0.18], [-0.32, -0.21, 3.19]]}, {"site": "O1", "mean": -1.74, "tensor": [[-1.79, -0.37, -0.19], [-0.77, -1.93, -0.57], [-0.34, -0.34, -1.51]]}, {"site": "O2", "mean": -1.7, "tensor": [[-1.14, -0.33, 0.15], [0.09, -2.16, 0.7], [-0.24, 0.7, -1.8]]}, {"site": "O3", "mean": -1.77, "tensor": [[-1.48, -0.22, 0.35], [-0.32, -1.33, 0.29], [0.86, 0.63, -2.5]]}], "infrared_active_frequencies_cm-1": [113, 114, 123, 126, 148, 166, 183, 204, 209, 223, 241, 245, 253, 265, 274, 351, 367, 425, 430, 435, 447, 686, 696, 732, 752, 825, 827], "permittivity_that_each_adds": [0.16, 0.01, 0.06, 0.08, 0.65, 0.01, 0.98, 0.64, 0.05, 0.03, 0.12, 0.75, 0.09, 0.34, 0.25, 0.07, 0.08, 0.12, 0.01, 0.16, 0.07, 0.26, 0.15, 0.28, 0.0, 0.02, 0.04], "other_optical_frequencies_cm-1": [90, 101, 119, 120, 135, 136, 145, 165, 172, 174, 189, 213, 226, 230, 243, 252, 269, 273, 345, 364, 400, 418, 469, 476, 710, 750, 752, 770, 813, 831], "highest_polar_longitudinal_frequency_cm-1": 859}, "ground_state": {"method": "r²SCAN", "program": "dft", "energy_above_hull_meV_per_atom": 0, "magnetic_order": "none"}, "notes_on_the_results": {"notes": ["Of the 5.47 that the ions add to the mean permittivity, 0.98 comes from the vibration at 183 cm⁻¹ (kinetic energy 42% O, 40% Ca and 18% Se), 0.75 from that at 245 cm⁻¹ (68% Ca, 19% O and 14% Se) and 0.65 from that at 148 cm⁻¹ (66% O, 19% Ca and 15% Se). The lowest vibration that adds 0.1 or more is at 113 cm⁻¹ (44% Se, 36% O and 20% Ca), and adds 0.16. The polar vibrations' mean frequency, weighted by what each adds and taken over inverse squares, is 207 cm⁻¹.", "The lowest optical vibration's kinetic energy is 49% Se, 32% O and 19% Ca, and the highest one's 88% O and 11% Se.", "The structure's symmetry forbids piezoelectricity.", "The remaining notes are on the crystal's structure and ground state.", "Learned potentials relaxed some other structures of this formula and put them higher, and DFT didn't calculate them, so one may still be lower."]}, "run_times": {"this_property": ["r²SCAN DFPT Γ-point phonons, permittivity and Born charges with their ground state (20 atoms, 36 k-points): 5.0 min on 16 vCPUs (AMD EPYC)."]}}